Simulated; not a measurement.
{"reaction": "TaCl4(OEt) → TaCl4 + OEt", "what": "Loss of OEt from tetrachloro(ethoxo)tantalum as a radical, in the gas", "ligands": {"OEt": "ethoxo"}, "about": "Each species is calculated as one uncharged molecule in vacuum, in its lowest form found, whatever its form in a real solid, liquid or vapour. Molecules are chosen to fill series, and some have never been made.", "series": ["Loss of X from TaCl4X as a radical, in the gas", "Loss of OEt from Ta(OEt)Z4 as a radical, in the gas"], "method": {"program": "The DFT code, in Gaussian basis sets, with all electrons and scalar relativity (X2C).", "structures": "Shapes, conformers and spins were searched with the learned potential OrbMol-v2. The lowest few of each spin were then relaxed in PBE0-D3(BJ), which also gave the harmonic vibrations. That used x2c-TZVPPall on C and H, and the energies' basis on other atoms.", "energies": "Single points on those structures, each with a search for lower electronic states, in x2c-TZVPPall (quadruple zeta from K on) with added diffuse functions, and with no counterpoise correction. Open shells are unrestricted, and so is a singlet where that lowers it. Each species has the spin that is lowest in ωB97M-V, which is the main method. ωB97M(2) is a double hybrid. Its second-order term can fail badly for a partly filled d shell, above all in the first row.", "CCSD(T)": "On restricted Hartree–Fock orbitals, in x2c-TZVPPall, plus MP2's change on going to x2c-QZVPPall with added diffuse functions. Hf to Hg instead have cc-pwCVTZ-PP and cc-pwCVQZ-PP, with core potentials. The valence is correlated, with any shells just under it, and the rest is frozen. It isn't extrapolated to a complete basis.", "thermal_terms": "An ideal gas at 1 bar, of rigid rotors with PBE0-D3(BJ)'s unscaled harmonic vibrations. The entropy of modes under about 100 cm⁻¹ is damped by Grimme's formula. Only one conformer counts, so entropies and free energies of floppy molecules are rough. All the methods share these terms, and the spin–orbit shift.", "charges_and_bond_orders": "Intrinsic charges and spin populations come from the DFT code's own form of intrinsic atomic orbitals, and bond orders are Wiberg–Mayer indices in similar orbitals.", "spin_orbit_coupling": "Its shift is that of self-consistent two-component PBE0, in a triple-zeta basis with spin–orbit core potentials on heavy atoms. A light degenerate radical has its first-order lowering instead, and a free F, Cl or Br atom has its hydride's shift plus that lowering (an atom's from the DFT code's built-in PBE atom)."}, "check_against_measurements": "This reaction counts as unchecked, as the check had too few cases like it. On 30 measured transition metals' bond enthalpies (nearly all to F, Cl or methyl, and none of them to Zr or Hf), ωB97M-V is off by a mean of 18 kJ/mol (4.8%), and passes the marks that were set beforehand.", "check_of_the_search": "Of 139 random reactions that were searched again, with 2.5 times the effort and other random starts, 0 of 263 species and 2 of 32 saddles came out over 4 kJ/mol lower. The largest fall in a barrier was 41 kJ/mol (13%). The reaction enthalpies moved by a mean of 0.1 kJ/mol (0.04%). That leaves out 1 whose repeat hadn't ended.", "doubts": ["Some of these results are doubtful; see the notes after them."], "products_less_reactants": {"enthalpy_at_298_K_kJ_per_mol": {"ωB97M-V": 379.0, "PBE0-D3(BJ)": 374.8, "r²SCAN-D4": 381.6, "ωB97M(2)": 400.5, "CCSD(T)": 405.2}, "agreement": "The 5 values agree on its sign. They span 30 kJ/mol, or 8% of ωB97M-V's.", "its_parts_kJ_per_mol": {"ωB97M-V electronic energy": 397.0, "spin–orbit shift": -3.0, "PBE0-D3(BJ) zero-point energy": -17.1, "heating to 298 K": 2.1}, "PBE0-D3(BJ)_entropy_at_298_K_J_per_mol_K": 185, "ωB97M-V_Gibbs_energy_at_1_bar_kJ_per_mol": {"298 K": 324, "500 K": 285, "700 K": 246}, "D3(BJ)_dispersion's_part_of_PBE0's_value_kJ_per_mol": 14.9}, "the_broken_bond_in_PBE0-D3(BJ)": {"ligand": "OEt", "distances_Å": {"Ta–O": 1.816}, "bond_order": 1.2, "relaxed_force_constant_N_per_m": 472, "ligand's_intrinsic_charge_e": -0.15, "ligand's_Bader_charge_e": -0.45, "electronic_energy_to_part_the_unrelaxed_fragments_kJ_per_mol": 493, "their_relaxation_afterwards_kJ_per_mol": {"the rest": -92, "the ligand": -8}}, "ceilings_on_the_rate": {"method": "A rough ceiling, as no path was searched: the equilibrium constant, times the rate at which the two products would rejoin if every collision of hard spheres 5 Å across did so, and at most kT/h. A barrier to rejoining, a change of spin or the need to line up makes the real rate lower, perhaps by powers of ten. It's the forward rate alone, in the high-pressure limit, so a small molecule at a reactor's pressure can be far slower, and a surface far faster. The rates aren't checked against measurements, and an error of 10 kJ/mol changes one 8-fold at 300 °C. The methods share their entropies, whose error can be tenfold too, and isn't in the spread.", "200 °C": {"log10_of_the_rate_per_s": {"ωB97M-V": -22.2, "PBE0-D3(BJ)": -21.7, "r²SCAN-D4": -22.5, "ωB97M(2)": -24.6, "CCSD(T)": -25.1}, "spread_across_methods_in_powers_of_ten": 3.4, "in_ωB97M-V": {"set_by": "the products' parting", "ΔH_kJ_per_mol": 378, "log10_of_the_prefactor_of_exp(−ΔH/RT)_per_s": 19.5}}, "300 °C": {"log10_of_the_rate_per_s": {"ωB97M-V": -14.9, "PBE0-D3(BJ)": -14.5, "r²SCAN-D4": -15.1, "ωB97M(2)": -16.9, "CCSD(T)": -17.3}, "spread_across_methods_in_powers_of_ten": 2.8, "in_ωB97M-V": {"set_by": "the products' parting", "ΔH_kJ_per_mol": 377, "log10_of_the_prefactor_of_exp(−ΔH/RT)_per_s": 19.5}}, "400 °C": {"log10_of_the_rate_per_s": {"ωB97M-V": -9.8, "PBE0-D3(BJ)": -9.4, "r²SCAN-D4": -10.0, "ωB97M(2)": -11.4, "CCSD(T)": -11.8}, "spread_across_methods_in_powers_of_ten": 2.4, "in_ωB97M-V": {"set_by": "the products' parting", "ΔH_kJ_per_mol": 376, "log10_of_the_prefactor_of_exp(−ΔH/RT)_per_s": 19.4}}}, "species": [{"species": "TaCl4(OEt)", "name": "tetrachloro(ethoxo)tantalum", "formula": "C2H5Cl4OTa", "spin": "singlet", "starts_relaxed": {"by the learned potential": 32, "by DFT, until clearly higher": 4}, "in_PBE0-D3(BJ)": {"bonds_to_the_centre": [{"ligand": "Cl", "count": 2, "distances_Å": {"Ta–Cl": 2.289}, "bond_order": 0.99, "relaxed_force_constant_N_per_m": 234, "ligand's_intrinsic_charge_e": -0.3}, {"ligand": "Cl", "count": 1, "distances_Å": {"Ta–Cl": 2.345}, "bond_order": 0.86, "relaxed_force_constant_N_per_m": 197, "ligand's_intrinsic_charge_e": -0.37}, {"ligand": "Cl", "count": 1, "distances_Å": {"Ta–Cl": 2.325}, "bond_order": 0.91, "relaxed_force_constant_N_per_m": 220, "ligand's_intrinsic_charge_e": -0.34}, {"ligand": "OEt", "count": 1, "distances_Å": {"Ta–O": 1.816}, "bond_order": 1.2, "relaxed_force_constant_N_per_m": 472, "ligand's_intrinsic_charge_e": -0.15}], "angles_degrees": {"Cl–Ta–Cl": [89, 90, 126, 177], "Cl–Ta–O": [89, 93, 117]}, "centre's_charge_e": {"intrinsic": 1.44, "Bader": 2.71}, "dipole_moment_D": 3.72, "highest_filled_level_eV": -8.64, "orbital_gap_eV": 5.45, "zero_point_energy_kJ_per_mol": 198.9, "entropy_at_298_K_J_per_mol_K": 476, "strongest_harmonic_infrared_bands_[cm⁻¹,km/mol]": [[358, 169], [395, 108], [1113, 55], [1138, 405], [1168, 46]], "atoms_Å": "Ta 0.000 0.000 0.000; Cl -0.377 -1.332 -1.822; Cl -1.744 -1.110 1.107; Cl 1.372 -0.492 1.765; Cl 1.778 1.007 -1.108; C -3.113 2.108 -0.786; C -2.184 2.185 0.397; O -0.952 1.543 0.106; H -3.344 1.069 -1.025; H -4.047 2.620 -0.548; H -2.671 2.584 -1.662; H -1.943 3.216 0.660; H -2.607 1.684 1.272"}}, {"species": "TaCl4", "name": "tantalum tetrachloride", "formula": "Cl4Ta", "spin": "doublet", "⟨S²⟩_in_ωB97M-V": 0.752, "starts_relaxed": {"by the learned potential": 16, "by DFT, until clearly higher": 5}, "in_PBE0-D3(BJ)": {"bonds_to_the_centre": [{"ligand": "Cl", "count": 4, "distances_Å": {"Ta–Cl": 2.266}, "bond_order": 1.06, "relaxed_force_constant_N_per_m": 278, "ligand's_intrinsic_charge_e": -0.29}], "angles_degrees": {"Cl–Ta–Cl": [103, 124]}, "centre's_charge_e": {"intrinsic": 1.15, "Bader": 2.23}, "centre's_intrinsic_spin_population": 0.91, "dipole_moment_D": 0.0, "highest_filled_level_eV": -5.84, "orbital_gap_eV": 2.72, "zero_point_energy_kJ_per_mol": 12.6, "entropy_at_298_K_J_per_mol_K": 382, "strongest_harmonic_infrared_bands_[cm⁻¹,km/mol]": [[107, 7], [392, 58], [406, 204]], "atoms_Å": "Ta 0.000 0.000 0.000; Cl 0.661 -1.938 -0.971; Cl 1.082 1.975 -0.246; Cl 0.254 -0.437 2.209; Cl -1.998 0.399 -0.992"}}, {"species": "OEt", "name": "ethoxyl radical", "formula": "C2H5O", "smiles": "CC[O]", "spin": "doublet", "⟨S²⟩_in_ωB97M-V": 0.754}], "notes_on_the_results": {"doubts": ["ωB97M-V's reaction energy is 26 kJ/mol below CCSD(T)'s 423 (both electronic), so the main value is unsure."]}, "run_times": ["search over shapes, conformers and spins, with the learned potential OrbMol-v2, 3 runs (5 to 13 atoms): 22 to 96 s each on 4 vCPUs (AMD EPYC).", "PBE0-D3(BJ) relaxations and vibrations, in the DFT code (13 atoms): 756 s on 8 vCPUs (AMD EPYC).", "single points in four functionals, with PBE0's charges and bond orders, in the DFT code (13 atoms): 144 s on 8 vCPUs (AMD EPYC).", "PBE0-D3(BJ) relaxations and vibrations, in the DFT code, 2 runs (5 to 8 atoms): 45 to 1,761 s each on 4 vCPUs (AMD EPYC).", "single points in four functionals, with PBE0's charges and bond orders, in the DFT code, 2 runs (5 to 8 atoms): 31 to 140 s each on 4 vCPUs (AMD EPYC).", "PBE0 single points without and with spin–orbit coupling, in the DFT code (13 atoms): 16 s on 8 vCPUs (AMD EPYC).", "CCSD(T) in a triple-zeta basis, and MP2 in a quadruple-zeta one, in the DFT code, 2 runs (5 to 13 atoms): 214 to 493 s each on 16 vCPUs (AMD EPYC).", "PBE0 single points without and with spin–orbit coupling, in the DFT code, 2 runs (5 to 8 atoms): 19 to 47 s each on 4 vCPUs (AMD EPYC).", "CCSD(T) in a triple-zeta basis, and MP2 in a quadruple-zeta one, in the DFT code (8 atoms): 27 s on 8 vCPUs (AMD EPYC).", "PBE0-D3(BJ) single points of the two unrelaxed fragments, in the DFT code (5 atoms): 35 s on 4 vCPUs (AMD EPYC)."]}